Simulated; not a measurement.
{"formula": "NiPdV2O8", "space_group": "P-3m1", "property": "dielectric response", "method": {"name": "r²SCAN+U (U = 2.4 eV on Ni and 1 eV on V) finite displacements for the vibrations and the Born charges, by forces and Berry phases, and HSE06 perturbation theory for the electronic permittivity, at 0 K, in its magnetic order", "program": "dft", "known_error": "In our tests of this method on magnetic insulators in which HSE06 gave a value, most of them with a U, the electronic permittivity was typically 5% from the measured one (12 crystals, whose mean errors reached 10%), and the static one typically 7% (15, many measured at room temperature, whose mean errors reached 21%)."}, "notes": ["Perturbation theory here doesn't take r²SCAN with spin, so the electronic permittivity is HSE06's, on the same structure.", "The indices and the reflectance, at normal incidence, hold well below the gap and above the vibrations, and the polarisability is by Clausius and Mossotti's relation. A single permittivity is a mean over directions, and the single index and the reflectance follow from the mean electronic permittivity. The principal indices are listed lowest first, and the birefringence is their spread.", "Tensors have x along a and y in the plane of a and b, and a Born tensor is that of the atom at its site's listed position, with a row for each direction of the field. An element's sites are numbered in the structure's order.", "The listed frequencies are harmonic, at Γ and transverse, with each degenerate set given once. Stability away from Γ wasn't calculated.", "The remaining notes are on the crystal's structure and ground state.", "In our tests on oxides of divalent Mn or Ni, the gap in r²SCAN with a U was mostly too narrow, by up to 1.8 eV.", "r²SCAN+U can choose the wrong magnetic order, or give one to a crystal that really has none."], "caution": "The crystal's structure or ground state is in some doubt; see the notes after the results.", "values": {"static_permittivity": 11.0, "electronic_permittivity": 5.59, "ionic_permittivity": 5.39, "refractive_index": 2.36, "principal_refractive_indices": [2.191, 2.445, 2.445], "birefringence": 0.253, "reflectance_below_the_gap": 0.164, "electronic_polarisability_Å3_per_formula_unit": 21.4, "static_permittivity_tensor": [[13.1, 0, 0], [0, 13.1, 0], [0, 0, 6.72]], "electronic_permittivity_tensor": [[5.98, 0, 0], [0, 5.98, 0], [0, 0, 4.8]], "born_charges_e": [{"site": "Ni", "mean": 2.24, "tensor": [[1.96, 0, 0], [0, 1.96, 0], [0, 0, 2.81]]}, {"site": "Pd", "mean": 4.44, "tensor": [[4.85, 0, 0], [0, 4.85, 0], [0, 0, 3.6]]}, {"site": "V", "mean": 4.94, "tensor": [[6.22, 0, 0], [0, 6.22, 0], [0, 0, 2.38]]}, {"site": "O1", "mean": -1.29, "tensor": [[-0.84, 0, 0], [0, -0.84, 0], [0, 0, -2.2]]}, {"site": "O2", "mean": -2.33, "tensor": [[-4.01, 1.87, 0.86], [1.87, -1.85, -0.5], [0.91, -0.52, -1.13]]}], "infrared_active_frequencies_cm-1": [178, 204, 248, 314, 340, 359, 434, 453, 680, 832, 1042], "permittivity_that_each_adds": [0.01, 0.25, 0.38, 1.13, 0.05, 0.16, 0.1, 0.12, 2.98, 0.16, 0.06], "other_optical_frequencies_cm-1": [126, 176, 206, 223, 225, 349, 402, 427, 789, 869, 1037], "highest_polar_longitudinal_frequency_cm-1": 1065}, "structure": {"cell": {"a": 5.577, "c": 5.512}, "sites": [["Ni", "1a", 0, 0, 0], ["Pd", "1b", 0, 0, 0.5], ["V", "2d", "1/3", "2/3", 0.1947], ["O", "2d", "1/3", "2/3", 0.9075], ["O", "6i", 0.154, 0.846, 0.2631]], "relaxed_in": "r²SCAN+U (U = 2.4 eV on Ni and 1 eV on V)", "starting_structure": "a calculated one from the Alexandria database"}, "ground_state": {"method": "r²SCAN+U", "program": "dft", "energy_above_hull_meV_per_atom": 133, "magnetic_order": "ferromagnetic", "kind_of_order_is_decided_in_this_method": false}, "notes_on_the_results": {"notes": ["Of the 5.39 that the ions add to the mean permittivity, 2.98 comes from the vibration at 680 cm⁻¹ (kinetic energy 82% O and 17% V) and 1.13 from that at 314 cm⁻¹ (67% O, 16% Ni and 15% Pd). The lowest vibration that adds 0.1 or more is at 204 cm⁻¹ (41% V, 32% Ni and 18% O), and adds 0.25. The polar vibrations' mean frequency, weighted by what each adds and taken over inverse squares, is 404 cm⁻¹.", "The lowest optical vibration's kinetic energy is 100% O, and the highest one's 77% O and 23% V.", "The structure's symmetry forbids piezoelectricity.", "For comparison, the crystal was relaxed again and calculated wholly in PBEsol, with a U of 6.2 eV on Ni and 2.4 eV on V. Its volume there is 0.2% smaller. Its gap on the k-mesh is then 1.42 eV. That gives a mean electronic permittivity of 6.73 and a static one of 11.8, with the lowest vibration at 113 cm⁻¹. That relaxation, and any run in PBEsol with phonons or Berry phases, count in this record's times, but not in its values.", "The remaining notes are on the crystal's structure and ground state.", "The magnetic order is undecided, since the lowest states are too close to rank with confidence.", "The gap depends on the order: in r²SCAN+U and on the same k-points, another state, with opposed spins and no net moment, has a gap that is 0.08 eV wider."]}, "run_times": {"this_property": ["r²SCAN+U finite-difference Γ-point phonons with their ground state (12 atoms, 5×5×5 k-mesh, spin-polarised): 1.8 min on 16 vCPUs (Intel Xeon).", "r²SCAN+U single point with Berry-phase polarisation (12 atoms, 6×6×6 k-mesh, spin-polarised): 28 s on 4 vCPUs (Intel Xeon).", "r²SCAN+U single point with Berry-phase polarisation, 10 runs (12 atoms, 6×6×6 k-mesh, spin-polarised): 20 to 72 s each on 16 vCPUs (Intel Xeon), summing to 5.4 min.", "HSE06 single point (12 atoms, 48 k-points, spin-polarised): 42 s on 16 vCPUs (Intel Xeon).", "HSE06 DFPT permittivity and Born charges with their ground state (12 atoms, 48 k-points, further k-points of its own for the field's response, spin-polarised): 3.9 min on 32 vCPUs (Intel Xeon).", "PBEsol+U single point, 2 runs (12 atoms, spin-polarised): 5 s (4×4×4 k-mesh) and 9 s (336 k-points) on 4 vCPUs (Intel Xeon).", "PBEsol+U relaxation (12 atoms, 4×4×4 k-mesh, spin-polarised, 6 steps): 9 s on 4 vCPUs (Intel Xeon).", "PBEsol+U single point with band energies (12 atoms, 336 k-points, bands at 75 k-points, spin-polarised): 8 s on 16 vCPUs (Intel Xeon).", "PBEsol+U single point with band energies (12 atoms, 336 k-points, bands at 28 k-points, spin-polarised): 12 s on 4 vCPUs (Intel Xeon).", "PBEsol+U DFPT Γ-point phonons, permittivity and Born charges with their ground state (12 atoms, 180 k-points, further k-points of its own for the field's response, spin-polarised): 98 s on 16 vCPUs (Intel Xeon).", "Together these used 4.7 vCPU-hours."]}}